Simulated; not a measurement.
{"formula": "Cs2GaF5", "space_group": "P4/mmm", "property": "band gap", "method": {"name": "HSE06, without phonons or spin–orbit coupling, but for the values that name the coupling", "program": "dft"}, "structure": {"cell": {"a": 6.572, "c": 3.991}, "sites": [["Cs", "2e", 0, 0.5, 0.5], ["Ga", "1a", 0, 0, 0], ["F", "1b", 0, 0, 0.5], ["F", "4j", 0.2012, 0.2012, 0]], "relaxed_in": "r²SCAN", "starting_structure": "a calculated one, made by putting other elements into a structure from the Materials Project or the Crystallography Open Database and relaxing it with the learned potential PET-OMat"}, "values": {"band_gap_eV": 7.69, "gap_type": "indirect", "valence_top_at": "M", "conduction_bottom_at": "Γ", "least_direct_gap_eV": 7.86, "least_direct_gap_at": "Γ", "band_gap_with_spin_orbit_eV": 7.68}, "ground_state": {"method": "r²SCAN", "program": "dft", "energy_above_hull_meV_per_atom": 0, "band_gap_eV": 6.51, "magnetic_order": "none"}, "notes_on_the_results": {"notes": ["The gap with spin–orbit coupling is HSE06's, less the 0.01 eV that the coupling takes from the gap in r²SCAN on this structure."], "on_the_method": {"known_error": "In our tests on 19 halides to which it gave over 6 eV, HSE06 was 2 eV narrower than the measured gap on average."}}, "run_times": {"this_property": ["HSE06 single point with band energies (8 atoms, 45 k-points, bands at 5 k-points): 8 s on 16 vCPUs (AMD EPYC).", "r²SCAN+SOC single point with band energies (8 atoms, 48 k-points, with a search for the band edges over many further k-points): 9 s on 16 vCPUs (AMD EPYC).", "Together these used 4.5 vCPU-minutes.", "Of these, the runs added for a study of the band edges with spin–orbit coupling (methods run: r²SCAN+SOC) used 2.4 vCPU-minutes.", "A calculation may also rest on runs that weren't added for it."]}}